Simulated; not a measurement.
{"material": "ScCu on BP(001)", "family": "metallic compounds on III–V and II–VI semiconductors", "design": {"semiconductor": "BP", "face": "(001)", "contact": "ScCu"}, "name": "ScCu on BP(001)", "semiconductor": "BP", "semiconductor_face": "(001)", "contact": "ScCu", "contact_structure": "relaxed from COD 1523972", "contact_space_group": "Pm-3m", "spin": "none, so any magnetic order is left out", "terminating_element": null, "segregated_element": null, "method": "Periodic cells of alternating semiconductor and contact, each with two interfaces and its own orientation of the contact, which takes the strain. The learned potential PET-MAD chose each cell's endings and arrangement. Our DFT code then relaxed all but the semiconductor's middle in r²SCAN (PAW, 480 eV). A barrier joins r²SCAN's Fermi level to the bulk's HSE06 band edges through the electrostatic potential in that middle, with spin–orbit coupling in the valence edge. It and the interface energy are means of the cell's two interfaces. The interface energy is against the bulk semiconductor and the strained contact, whose strain energy is the learned potential's, at the chemical potentials given, which are in the middle of any range that is left free, and against the pure element for any added atoms. That with no reservoir has each cell at the potentials that favour it least, of those that the two crystals allow. A relaxation has settled once its forces are under 0.12 eV/Å and the next step promises under 0.03 eV, or once they are under 0.35 eV/Å and two steps have gained under 0.03 eV.", "check_against_measurements": {"summary": "This method failed its comparison with measurements on such contacts. Against 47 published barriers of cleanly laid contacts on III–V crystals, nearly all pure metals and two on an antimony-covered face, it was 0.30 eV off (root mean square), and 0.19 eV too low on average. The difference between two contacts on one crystal was 0.22 eV off, which is worse than the 0.17 eV of predicting none, though the difference between two semiconductors under one metal did beat that. These compounds, the ordered alloys and interface energies are unchecked. So these values are this method's, and aren't known to be a real contact's.", "properties": {}}, "notes": ["every interface is clean and at 0 K; the search lets the outer 3 to 4 Å of each crystal mix, which for a reactive metal can take up most or all of the contact, as that may be only 11 Å thick", "the search is short and can miss the lowest arrangement, and the barriers have no image lowering or band bending", "the k-mesh is shifted to leave out the zone's centre, so states at a band's very edge aren't sampled; a negative barrier means that the Fermi level lies in the band, and its size is rough", "VASP supplied the band edges' small steps from the k-mesh to the true extrema, and the spin–orbit shift"], "caution": "Some of these results are doubtful; see the notes after them.", "electron_barrier_eV": 0.76, "hole_barrier_eV": 1.19, "hse06_band_gap_eV": 1.95, "interface_energy_J_per_m2": -0.36, "interface_energy_with_no_reservoir_J_per_m2": 0.38, "values_are": "means over the cells", "cells_without_a_result": 0, "barrier_standard_error_eV": 0.17, "barrier_standard_error_is": "from the difference between a cell's two interfaces", "chemical_potentials_against_the_elements_eV": {"B": -0.48, "P": -0.48, "Sc": -0.29, "Cu": -0.29}, "cells": [{"contact_face": "(100)", "contact_strains_percent": [-1.0, -1.0], "area_angstrom2": 41.1, "formula": "B35Cu16P40Sc21", "electron_barrier_eV": 0.79, "hole_barrier_eV": 1.15, "interface_energy_J_per_m2": -0.39, "rough_electron_barriers_at_the_semiconductors_upper_and_lower_faces_from_the_field_in_its_middle_eV": [1.09, 0.5], "k_mesh": [4, 4, 1], "largest_force_eV_per_angstrom": 0.097, "relaxation_settled": true, "thickest_mixed_layer_angstrom": 3.0, "contact_atoms": 37, "contact_atoms_over_3.6_angstrom_from_the_semiconductors": 19, "structure_from_the_learned_potential": {"lattice_angstrom": [[6.409, 0.0, 0.0], [0.0, 6.409, 0.0], [0.358, -1.677, 36.707]], "species": ["Sc", "Sc", "Sc", "Sc", "Cu", "Cu", "Cu", "Cu", "Sc", "Sc", "Sc", "Sc", "P", "P", "P", "P", "B", "B", "B", "B", "P", "P", "P", "P", "B", "B", "B", "B", "P", "P", "P", "P", "B", "B", "B", "B", "P", "P", "P", "P", "B", "B", "B", "B", "P", "P", "P", "P", "B", "B", "B", "B", "P", "P", "P", "P", "B", "B", "B", "B", "P", "P", "P", "P", "B", "B", "B", "B", "P", "P", "P", "P", "B", "B", "B", "B", "P", "P", "P", "P", "B", "B", "B", "Sc", "P", "P", "P", "Sc", "Sc", "Sc", "Sc", "P", "Cu", "Cu", "Cu", "Cu", "Sc", "Sc", "Sc", "Sc", "Cu", "Cu", "Cu", "Cu", "Sc", "Sc", "Sc", "Sc", "Cu", "Cu", "Cu", "Cu"], "cartesian_positions_angstrom": [[6.404, 4.81, -14.767], [3.21, 1.605, -14.817], [6.409, 1.599, -14.863], [3.224, 4.81, -14.899], [1.627, 6.406, -13.305], [4.786, 6.419, -13.278], [4.79, 3.195, -13.284], [1.622, 3.208, -13.312], [3.202, 1.602, -11.5], [6.413, 4.804, -11.494], [6.416, 1.601, -11.546], [3.203, 4.803, -11.547], [4.808, 3.202, -10.237], [4.808, 6.408, -10.239], [1.604, 6.407, -10.234], [1.604, 3.203, -10.232], [0.002, 6.408, -9.069], [6.411, 3.206, -9.068], [3.209, 3.203, -9.067], [3.209, 6.41, -9.068], [3.207, 4.807, -7.935], [6.41, 1.602, -7.936], [6.411, 4.808, -7.932], [3.208, 1.602, -7.932], [4.808, 4.808, -6.806], [1.603, 1.603, -6.807], [4.809, 1.603, -6.805], [1.605, 4.808, -6.806], [1.603, 0.0, -5.667], [1.603, 3.205, -5.668], [4.808, 0.0, -5.666], [4.808, 3.205, -5.666], [3.205, 3.205, -4.533], [3.206, 0.001, -4.533], [6.41, 3.205, -4.533], [6.41, 0.0, -4.533], [3.205, 4.807, -3.399], [3.205, 1.602, -3.399], [6.409, 4.807, -3.399], [6.409, 1.602, -3.399], [4.807, 1.602, -2.266], [4.807, 4.807, -2.266], [1.602, 1.602, -2.266], [1.602, 4.807, -2.266], [4.807, 3.205, -1.133], [4.807, 0.0, -1.133], [1.602, 3.205, -1.133], [1.602, 0.0, -1.133], [0.0, 0.0, 0.0], [0.0, 3.205, 0.0], [3.205, 0.0, 0.0], [3.205, 3.205, 0.0], [0.0, 1.602, 1.133], [0.0, 4.807, 1.133], [3.205, 1.602, 1.133], [3.205, 4.807, 1.133], [1.602, 4.807, 2.266], [1.602, 1.602, 2.266], [4.807, 4.807, 2.266], [4.807, 1.602, 2.266], [1.602, 0.0, 3.399], [1.602, 3.205, 3.399], [4.807, 0.0, 3.399], [4.807, 3.205, 3.399], [3.212, 3.197, 4.526], [3.21, -0.006, 4.541], [-0.009, 3.212, 4.52], [-0.004, 0.011, 4.551], [3.22, 4.784, 5.666], [3.218, 1.606, 5.668], [-0.018, 4.791, 5.662], [-0.01, 1.639, 5.679], [1.601, 4.76, 6.748], [1.614, 1.601, 6.789], [4.804, 4.83, 6.843], [4.803, 1.619, 6.847], [1.58, 6.343, 7.804], [1.627, 3.202, 7.97], [4.783, 0.015, 7.971], [4.782, 3.232, 8.039], [0.048, 6.342, 8.97], [0.05, 3.158, 9.143], [3.153, 3.406, 9.186], [2.952, 0.989, 9.532], [0.069, 4.806, 10.226], [0.156, 1.416, 10.271], [3.09, 4.947, 10.405], [4.723, 3.111, 11.083], [1.537, 3.172, 11.719], [4.93, 6.08, 11.793], [1.542, 6.187, 12.134], [3.441, 1.557, 12.638], [5.911, 4.296, 13.517], [5.68, 1.767, 13.582], [1.863, 4.472, 14.125], [1.712, 1.828, 14.104], [3.83, 3.154, 15.033], [3.659, -0.058, 14.914], [0.336, 6.286, 15.316], [0.37, 3.116, 15.824], [2.221, 1.39, 16.75], [2.24, 4.864, 16.781], [4.997, 1.348, 16.917], [4.997, 4.906, 16.951], [0.398, -0.069, 18.496], [0.362, 3.133, 18.741], [3.539, -0.065, 18.652], [3.563, 3.122, 18.456], [1.942, 1.546, 20.285], [1.952, 4.72, 20.269], [5.186, 1.513, 20.222], [5.177, 4.753, 20.205]]}, "structure_relaxed_in_r2scan": {"lattice_angstrom": [[6.409, 0.0, 0.0], [0.0, 6.409, 0.0], [0.315, -1.593, 36.761]], "species": ["Sc", "Sc", "Sc", "Sc", "Cu", "Cu", "Cu", "Cu", "Sc", "Sc", "Sc", "Sc", "P", "P", "P", "P", "B", "B", "B", "B", "P", "P", "P", "P", "B", "B", "B", "B", "P", "P", "P", "P", "B", "B", "B", "B", "P", "P", "P", "P", "B", "B", "B", "B", "P", "P", "P", "P", "B", "B", "B", "B", "P", "P", "P", "P", "B", "B", "B", "B", "P", "P", "P", "P", "B", "B", "B", "B", "P", "P", "P", "P", "B", "B", "B", "B", "P", "P", "P", "P", "B", "B", "B", "Sc", "P", "P", "P", "Sc", "Sc", "Sc", "Sc", "P", "Cu", "Cu", "Cu", "Cu", "Sc", "Sc", "Sc", "Sc", "Cu", "Cu", "Cu", "Cu", "Sc", "Sc", "Sc", "Sc", "Cu", "Cu", "Cu", "Cu"], "cartesian_positions_angstrom": [[6.354, 4.836, -14.882], [3.177, 1.612, -14.901], [6.43, 1.581, -14.943], [3.256, 4.796, -14.969], [1.658, 6.3, -13.434], [4.754, 6.509, -13.352], [4.837, 3.111, -13.41], [1.578, 3.323, -13.482], [3.179, 1.625, -11.692], [6.409, 4.811, -11.677], [6.439, 1.613, -11.717], [3.208, 4.796, -11.692], [4.809, 3.202, -10.26], [4.807, 6.42, -10.277], [1.603, 6.413, -10.263], [1.6, 3.211, -10.246], [-0.002, 6.412, -9.092], [6.407, 3.206, -9.08], [3.207, 3.206, -9.082], [3.206, 6.414, -9.094], [3.207, 4.812, -7.948], [6.408, 1.602, -7.945], [6.407, 4.812, -7.945], [3.207, 1.603, -7.945], [4.807, 4.81, -6.81], [1.603, 1.601, -6.811], [4.807, 1.602, -6.808], [1.603, 4.81, -6.812], [1.603, 0.001, -5.671], [1.603, 3.206, -5.675], [4.807, 0.001, -5.671], [4.807, 3.206, -5.672], [3.204, 3.205, -4.536], [3.205, 0.0, -4.535], [6.41, 3.205, -4.537], [6.409, -0.0, -4.535], [3.205, 4.807, -3.399], [3.205, 1.602, -3.399], [6.409, 4.807, -3.399], [6.409, 1.602, -3.399], [4.807, 1.602, -2.266], [4.807, 4.807, -2.266], [1.602, 1.602, -2.266], [1.602, 4.807, -2.266], [4.807, 3.205, -1.133], [4.807, 0.0, -1.133], [1.602, 3.205, -1.133], [1.602, 0.0, -1.133], [0.0, 0.0, 0.0], [0.0, 3.205, 0.0], [3.205, 0.0, 0.0], [3.205, 3.205, 0.0], [0.0, 1.602, 1.133], [0.0, 4.807, 1.133], [3.205, 1.602, 1.133], [3.205, 4.807, 1.133], [1.602, 4.807, 2.266], [1.602, 1.602, 2.266], [4.807, 4.807, 2.266], [4.807, 1.602, 2.266], [1.602, 0.0, 3.399], [1.602, 3.205, 3.399], [4.807, 0.0, 3.399], [4.807, 3.205, 3.399], [3.209, 3.194, 4.526], [3.209, -0.006, 4.547], [-0.004, 3.208, 4.522], [-0.003, 0.007, 4.551], [3.214, 4.774, 5.667], [3.211, 1.61, 5.682], [-0.004, 4.788, 5.669], [-0.005, 1.636, 5.68], [1.61, 4.763, 6.773], [1.6, 1.604, 6.806], [4.806, 4.797, 6.822], [4.81, 1.618, 6.834], [1.6, 6.354, 7.851], [1.624, 3.208, 7.999], [4.791, -0.01, 7.922], [4.792, 3.224, 8.04], [0.02, 6.324, 8.923], [0.049, 3.169, 9.166], [3.161, 3.337, 9.211], [3.1, 0.898, 9.6], [0.008, 4.871, 10.277], [0.1, 1.361, 10.24], [3.106, 4.898, 10.443], [4.76, 3.037, 11.08], [1.582, 3.135, 11.644], [4.8, 5.799, 12.158], [1.468, 6.202, 12.164], [3.417, 1.508, 12.642], [6.148, 4.087, 13.49], [5.66, 1.69, 13.576], [1.986, 4.556, 14.111], [1.691, 1.888, 14.08], [3.866, 3.219, 15.065], [3.67, 0.019, 15.046], [0.33, 6.294, 15.303], [0.434, 3.16, 15.867], [2.224, 1.42, 16.709], [2.252, 4.961, 16.779], [4.965, 1.421, 16.977], [4.967, 4.964, 17.072], [0.368, 0.001, 18.495], [0.255, 3.213, 18.736], [3.452, 0.04, 18.693], [3.468, 3.196, 18.491], [1.847, 1.7, 20.351], [1.923, 4.721, 20.275], [5.182, 1.498, 20.206], [5.1, 4.922, 20.127]]}}, {"contact_face": "(100)", "contact_strains_percent": [-1.0, -1.0], "area_angstrom2": 51.3, "formula": "B45Cu20P52Sc24", "electron_barrier_eV": 0.72, "hole_barrier_eV": 1.23, "interface_energy_J_per_m2": -0.32, "rough_electron_barriers_at_the_semiconductors_upper_and_lower_faces_from_the_field_in_its_middle_eV": [0.89, 0.55], "k_mesh": [4, 4, 1], "largest_force_eV_per_angstrom": 0.077, "relaxation_settled": true, "thickest_mixed_layer_angstrom": 2.3, "contact_atoms": 44, "contact_atoms_over_3.6_angstrom_from_the_semiconductors": 20, "structure_from_the_learned_potential": {"lattice_angstrom": [[3.205, 6.409, 0.0], [-6.409, 3.205, 0.0], [-1.025, -1.107, 37.055]], "species": ["Sc", "Sc", "Sc", "Sc", "Sc", "Cu", "Cu", "Cu", "Cu", "P", "Cu", "Sc", "Sc", "Sc", "Sc", "Sc", "P", "P", "P", "P", "P", "B", "B", "B", "B", "B", "P", "P", "P", "P", "P", "B", "B", "B", "B", "B", "P", "P", "P", "P", "P", "B", "B", "B", "B", "B", "P", "P", "P", "P", "P", "B", "B", "B", "B", "B", "P", "P", "P", "P", "P", "B", "B", "B", "B", "B", "P", "P", "P", "P", "P", "B", "B", "B", "B", "B", "P", "P", "P", "P", "P", "B", "B", "B", "B", "B", "P", "P", "P", "P", "P", "B", "B", "B", "B", "B", "P", "P", "P", "P", "P", "B", "B", "B", "B", "B", "P", "P", "P", "P", "P", "Sc", "Sc", "Sc", "Sc", "Cu", "P", "Cu", "Cu", "Cu", "Cu", "Sc", "Sc", "Sc", "Sc", "Sc", "Cu", "Cu", "Cu", "Cu", "Cu", "Sc", "Sc", "Sc", "Sc", "Sc", "Cu", "Cu", "Cu", "Cu", "Cu"], "cartesian_positions_angstrom": [[-2.708, 8.045, -15.325], [-5.168, 6.015, -15.35], [-0.75, 5.034, -15.208], [-1.501, 1.07, -15.316], [-3.394, 3.418, -14.823], [-0.676, 7.18, -13.913], [1.551, 5.444, -13.818], [-2.835, 5.88, -13.864], [-5.797, 3.879, -13.708], [-0.907, 2.834, -13.443], [-4.959, 6.322, -12.835], [-0.238, 4.902, -11.804], [-2.988, 8.02, -11.949], [-2.915, 1.656, -11.783], [-3.28, 4.812, -11.365], [0.008, 1.562, -11.186], [1.598, 3.334, -10.3], [1.568, 6.318, -10.292], [-1.575, 6.477, -10.269], [-4.762, 3.097, -10.229], [-1.617, 3.246, -10.172], [-3.192, 6.434, -9.11], [3.203, 6.371, -9.095], [0.009, 6.401, -9.071], [0.018, 3.229, -9.074], [-3.202, 3.202, -9.024], [0.014, 1.594, -7.956], [-3.215, 4.826, -7.938], [-3.206, 8.007, -7.934], [0.018, 8.001, -7.923], [-0.002, 4.812, -7.922], [-4.805, 4.811, -6.808], [-1.596, 8.008, -6.805], [-1.605, 4.812, -6.806], [-1.591, 1.601, -6.808], [1.603, 4.808, -6.799], [-4.804, 3.204, -5.67], [1.598, 3.205, -5.665], [1.61, 6.41, -5.665], [-1.602, 3.205, -5.671], [-1.603, 6.41, -5.665], [0.003, 6.411, -4.533], [-3.202, 3.204, -4.535], [-3.206, 6.409, -4.532], [0.005, 0.0, -4.533], [-0.001, 3.206, -4.533], [-3.205, 1.602, -3.399], [-3.205, 4.807, -3.399], [-3.205, 8.012, -3.399], [0.0, 1.602, -3.399], [0.0, 4.807, -3.399], [1.602, 4.807, -2.266], [-1.602, 1.602, -2.266], [-1.602, 4.807, -2.266], [-1.602, 8.012, -2.266], [-4.807, 4.807, -2.266], [1.602, 6.409, -1.133], [-1.602, 3.205, -1.133], [-1.602, 6.409, -1.133], [-4.807, 3.205, -1.133], [1.602, 3.205, -1.133], [-3.205, 6.409, 0.0], [0.0, 0.0, 0.0], [0.0, 3.205, 0.0], [0.0, 6.409, 0.0], [-3.205, 3.205, 0.0], [-3.205, 8.012, 1.133], [0.0, 1.602, 1.133], [0.0, 4.807, 1.133], [-3.205, 1.602, 1.133], [-3.205, 4.807, 1.133], [-1.602, 4.807, 2.266], [-1.602, 8.012, 2.266], [-4.807, 4.807, 2.266], [1.602, 4.807, 2.266], [-1.602, 1.602, 2.266], [-1.602, 6.409, 3.399], [-4.807, 3.205, 3.399], [1.602, 3.205, 3.399], [1.602, 6.409, 3.399], [-1.602, 3.205, 3.399], [-0.002, 3.208, 4.532], [0.001, 6.408, 4.534], [-3.206, 3.205, 4.535], [-3.204, 6.408, 4.532], [-0.0, -0.001, 4.535], [0.003, 4.807, 5.672], [-3.208, 1.602, 5.672], [-3.203, 4.808, 5.668], [-3.209, 8.004, 5.67], [0.002, 1.606, 5.663], [-4.808, 4.817, 6.801], [-1.599, 1.596, 6.798], [-1.598, 4.807, 6.804], [-1.612, 8.017, 6.81], [1.603, 4.797, 6.818], [-4.817, 3.23, 7.919], [-1.59, 3.196, 7.924], [1.604, 6.399, 7.928], [-1.612, 6.41, 7.945], [-4.811, 6.398, 7.972], [-3.204, 3.217, 9.02], [0.004, 6.4, 9.057], [-0.003, 0.015, 9.075], [-3.199, 6.409, 9.122], [-0.017, 3.179, 9.128], [-3.216, 1.624, 10.11], [-0.11, 4.81, 10.228], [-3.103, 8.067, 10.243], [-3.093, 4.748, 10.246], [-0.15, 1.561, 10.323], [-4.707, 6.418, 11.394], [1.139, 6.511, 11.741], [-4.649, 2.937, 11.755], [-1.577, 4.609, 12.37], [-0.118, 1.739, 12.695], [-1.159, 7.041, 13.397], [-2.433, 2.254, 13.667], [0.635, 3.854, 13.864], [-4.126, 4.504, 13.862], [3.034, 5.894, 13.805], [-3.453, 6.761, 15.031], [0.711, 6.186, 15.14], [0.026, 1.688, 15.312], [-4.356, 2.377, 15.474], [-1.749, 4.201, 15.449], [0.702, 3.915, 16.714], [-1.528, 6.542, 17.081], [-3.488, 8.924, 16.802], [-2.188, 1.95, 17.037], [-4.032, 4.728, 16.821], [0.76, 6.117, 18.459], [-4.422, 2.33, 18.767], [0.169, 1.691, 18.496], [-1.801, 4.229, 18.547], [-3.739, 6.806, 18.551], [0.401, 4.039, 20.228], [-1.527, 6.351, 20.225], [-3.468, 9.138, 20.258], [-2.08, 1.97, 19.947], [-3.927, 4.527, 20.343]]}, "structure_relaxed_in_r2scan": {"lattice_angstrom": [[3.205, 6.409, 0.0], [-6.409, 3.205, 0.0], [-1.054, -1.059, 37.174]], "species": ["Sc", "Sc", "Sc", "Sc", "Sc", "Cu", "Cu", "Cu", "Cu", "P", "Cu", "Sc", "Sc", "Sc", "Sc", "Sc", "P", "P", "P", "P", "P", "B", "B", "B", "B", "B", "P", "P", "P", "P", "P", "B", "B", "B", "B", "B", "P", "P", "P", "P", "P", "B", "B", "B", "B", "B", "P", "P", "P", "P", "P", "B", "B", "B", "B", "B", "P", "P", "P", "P", "P", "B", "B", "B", "B", "B", "P", "P", "P", "P", "P", "B", "B", "B", "B", "B", "P", "P", "P", "P", "P", "B", "B", "B", "B", "B", "P", "P", "P", "P", "P", "B", "B", "B", "B", "B", "P", "P", "P", "P", "P", "B", "B", "B", "B", "B", "P", "P", "P", "P", "P", "Sc", "Sc", "Sc", "Sc", "Cu", "P", "Cu", "Cu", "Cu", "Cu", "Sc", "Sc", "Sc", "Sc", "Sc", "Cu", "Cu", "Cu", "Cu", "Cu", "Sc", "Sc", "Sc", "Sc", "Sc", "Cu", "Cu", "Cu", "Cu", "Cu"], "cartesian_positions_angstrom": [[-2.68, 7.989, -15.364], [-5.122, 5.966, -15.416], [-0.697, 5.038, -15.26], [-1.468, 1.024, -15.367], [-3.361, 3.366, -14.908], [-0.682, 7.132, -13.872], [1.6, 5.397, -13.888], [-2.813, 5.827, -13.873], [-5.774, 3.834, -13.752], [-0.841, 2.803, -13.502], [-4.952, 6.325, -12.878], [-0.22, 4.952, -11.854], [-2.861, 7.963, -12.015], [-2.86, 1.738, -11.866], [-3.308, 4.773, -11.387], [0.02, 1.529, -11.25], [1.576, 3.332, -10.288], [1.557, 6.32, -10.269], [-1.59, 6.487, -10.247], [-4.78, 3.086, -10.206], [-1.604, 3.251, -10.18], [-3.215, 6.438, -9.106], [3.187, 6.385, -9.081], [-0.007, 6.407, -9.068], [0.006, 3.23, -9.065], [-3.204, 3.206, -9.028], [0.002, 1.599, -7.942], [-3.225, 4.824, -7.935], [-3.216, 8.01, -7.94], [0.011, 8.007, -7.925], [-0.008, 4.818, -7.925], [-4.815, 4.813, -6.798], [-1.605, 8.011, -6.807], [-1.613, 4.816, -6.803], [-1.599, 1.603, -6.798], [1.596, 4.81, -6.798], [-4.809, 3.206, -5.669], [1.595, 3.208, -5.664], [1.605, 6.411, -5.664], [-1.607, 3.209, -5.669], [-1.607, 6.413, -5.666], [-0.002, 6.411, -4.534], [-3.207, 3.204, -4.534], [-3.208, 6.409, -4.533], [0.001, 0.0, -4.532], [-0.005, 3.208, -4.532], [-3.205, 1.602, -3.399], [-3.205, 4.807, -3.399], [-3.205, 8.012, -3.399], [0.0, 1.602, -3.399], [0.0, 4.807, -3.399], [1.602, 4.807, -2.266], [-1.602, 1.602, -2.266], [-1.602, 4.807, -2.266], [-1.602, 8.012, -2.266], [-4.807, 4.807, -2.266], [1.602, 6.409, -1.133], [-1.602, 3.205, -1.133], [-1.602, 6.409, -1.133], [-4.807, 3.205, -1.133], [1.602, 3.205, -1.133], [-3.205, 6.409, 0.0], [0.0, 0.0, 0.0], [0.0, 3.205, 0.0], [0.0, 6.409, 0.0], [-3.205, 3.205, 0.0], [-3.205, 8.012, 1.133], [0.0, 1.602, 1.133], [0.0, 4.807, 1.133], [-3.205, 1.602, 1.133], [-3.205, 4.807, 1.133], [-1.602, 4.807, 2.266], [-1.602, 8.012, 2.266], [-4.807, 4.807, 2.266], [1.602, 4.807, 2.266], [-1.602, 1.602, 2.266], [-1.602, 6.409, 3.399], [-4.807, 3.205, 3.399], [1.602, 3.205, 3.399], [1.602, 6.409, 3.399], [-1.602, 3.205, 3.399], [-0.001, 3.206, 4.53], [0.002, 6.409, 4.533], [-3.207, 3.203, 4.534], [-3.203, 6.406, 4.531], [0.0, -0.004, 4.534], [0.004, 4.807, 5.666], [-3.207, 1.601, 5.67], [-3.204, 4.806, 5.664], [-3.208, 8.002, 5.669], [0.001, 1.604, 5.659], [-4.809, 4.813, 6.793], [-1.596, 1.597, 6.794], [-1.598, 4.804, 6.797], [-1.611, 8.009, 6.807], [1.601, 4.795, 6.811], [-4.816, 3.221, 7.916], [-1.588, 3.2, 7.92], [1.606, 6.405, 7.926], [-1.609, 6.398, 7.942], [-4.811, 6.393, 7.961], [-3.198, 3.203, 9.014], [0.004, 6.397, 9.056], [-0.001, 0.02, 9.086], [-3.2, 6.394, 9.11], [-0.014, 3.178, 9.126], [-3.236, 1.622, 10.111], [-0.054, 4.805, 10.22], [-3.106, 8.053, 10.208], [-3.142, 4.735, 10.219], [-0.135, 1.576, 10.321], [-4.623, 6.42, 11.511], [1.163, 6.52, 11.788], [-4.696, 2.807, 11.882], [-1.585, 4.539, 12.322], [-0.09, 1.771, 12.676], [-1.129, 6.934, 13.411], [-2.398, 2.206, 13.671], [0.632, 3.867, 13.86], [-4.108, 4.541, 13.871], [2.943, 5.998, 13.861], [-3.464, 6.828, 15.021], [0.709, 6.179, 15.211], [0.02, 1.735, 15.316], [-4.356, 2.408, 15.437], [-1.784, 4.249, 15.419], [0.714, 3.927, 16.703], [-1.521, 6.583, 17.102], [-3.499, 8.962, 16.774], [-2.2, 1.955, 17.053], [-4.048, 4.773, 16.761], [0.775, 6.137, 18.532], [-4.41, 2.349, 18.749], [0.154, 1.704, 18.542], [-1.788, 4.256, 18.549], [-3.747, 6.808, 18.577], [0.395, 4.063, 20.318], [-1.53, 6.374, 20.232], [-3.416, 9.117, 20.356], [-2.088, 2.032, 19.996], [-3.899, 4.503, 20.429]]}}], "notes_on_the_results": {"notes": ["in cells 1 and 2 the two interfaces together are rich in the semiconductor's anions, as the search could choose among a face's endings and add atoms; a real contact with fewer to draw on could have another barrier", "in all of its cells the two crystals have mixed, so the interface isn't abrupt: the barrier there is that of the mixed layer found, and not of the contact's own crystal and face, and the interface energy includes the heat of that reaction, as far as this thin cell and short search let it go", "the search could add or remove atoms at the chemical potentials given, as if from a reservoir, and the interface energy includes what that gained; had the two crystals been their only source, with pure elements left over, the same cells would give 0.38 J/m², or less if those elements reacted in turn"]}, "run_times": ["structure search with the learned potential PET-MAD, 2 runs (112 to 141 atoms): 583 to 683 s each on 16 vCPUs (AMD EPYC).", "r²SCAN relaxation in our DFT code, 2 runs (112 to 141 atoms): 99 to 112 s each on 16 vCPUs (AMD EPYC).", "r²SCAN single point in our DFT code (112 atoms): 225 s on 16 vCPUs (AMD EPYC).", "r²SCAN single point in our DFT code (141 atoms): 116 s on 16 vCPUs (AMD EPYC)."]}